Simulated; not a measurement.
{"formula": "Ag2InGaS4", "space_group": "I-4", "property": "Bader charges", "method": {"name": "r²SCAN, with Bader's analysis of the density", "program": "our DFT code", "known_error": "In our tests on over 100 crystals, our DFT code's and VASP's mean charges of an element differed by 0.01 e in the median, and by about 0.3 e at most, in perchlorates, where our DFT code's match a calculation with all the electrons."}, "notes": ["A Bader charge is not an oxidation state: in a salt it's usually smaller, and in an alloy it also counts how the atoms share the space.", "Our own script averages the atoms' charges, and gives any maximum of the density on a bond between two like atoms of a non-metal or metalloid to those atoms.", "The remaining notes are on the crystal's structure and ground state.", "r²SCAN puts Cu's and Ag's filled d levels too high, so such a compound's gap is typically 0.6 to 1.1 eV too narrow, and can close."], "structure": {"cell": {"a": 5.824, "c": 10.872}, "sites": [["Ag", "2a", 0, 0, 0], ["Ag", "2c", 0, 0.5, 0.25], ["In", "2b", 0, 0, 0.5], ["Ga", "2d", 0, 0.5, 0.75], ["S", "8g", 0.2244, 0.2653, 0.6316]], "relaxed_in": "r²SCAN", "starting_structure": "a calculated one from the Materials Project"}, "values": {"mean_charges_e": {"Ag": 0.44, "In": 1.35, "Ga": 1.33, "S": -0.89}, "mean_basin_volumes_Å3": {"Ag": 22.3, "In": 18.8, "Ga": 12.6, "S": 27.1}}, "ground_state": {"method": "r²SCAN", "program": "our DFT code", "energy_above_hull_meV_per_atom": 0, "magnetic_order": "none"}, "run_times": {"this_property": ["Our DFT code, r²SCAN single point with Bader charges (8 atoms, 200 k-points): 11 s on 4 vCPUs (AMD EPYC)."]}}